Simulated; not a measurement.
{"formula": "C8H9CuN5O3S", "space_group": "P-1", "property": "electric field gradients and quadrupole couplings", "method": {"name": "r²SCAN+rVV10", "program": "dft", "known_error": "In our tests on 74 crystals, none a known magnet or with a U, 83 quadrupole couplings lay typically 10% from the measured ones, but small ones can be far off, and in four salts with nearly degenerate d orbitals Fe's Mössbauer splittings were mostly 1.6 to 3 times too large."}, "notes": ["The gradients are for atoms at rest. Vzz is the tensor's principal value of largest size. A coupling is the size of eQVzz/h, for the isotope's tabulated quadrupole moment Q (Stone, IAEA, INDC(NDS)-0833, 2021). A site's number counts its element's sites in the structure's order.", "The gradients are those of the magnetic state, whose order, uneven filling of the orbitals or slight distortion can give a site a gradient or an asymmetry that the structure's symmetry forbids. Where it makes a site's atoms differ, the largest is given. An NQR line leaves out the hyperfine field of that order, which would split it.", "Our tests had no ²H, and no ¹⁴N in a molecule. Where water or a CH₃, NH₃ or NH₄ group turns, a measured coupling is an average, and can be far smaller.", "The remaining notes are on the crystal's structure and ground state.", "Without a U, the gap in r²SCAN+rVV10 of a compound with moments on an open d shell can be several times too narrow.", "r²SCAN+rVV10 can choose the wrong magnetic order, or give one to a crystal that really has none."], "caution": "Some of these results are doubtful; see the notes after them.", "values": {"sites": {"Cu": {"Vzz_1e21_V_per_m2": -6.98, "asymmetry": 0.34, "Vzz_axis": "at 83° to its shortest bond (to N)", "isotope": "63Cu", "quadrupole_coupling_size_MHz": 37.2, "highest_NQR_line_MHz": 18.9}, "C1": {"Vzz_1e21_V_per_m2": 2.1, "asymmetry": 0.6}, "C2": {"Vzz_1e21_V_per_m2": -1.84, "asymmetry": 0.94}, "C3": {"Vzz_1e21_V_per_m2": 3.39, "asymmetry": 0.17}, "C4": {"Vzz_1e21_V_per_m2": 3.31, "asymmetry": 0.81}, "C5": {"Vzz_1e21_V_per_m2": -2.47, "asymmetry": 0.88}, "C6": {"Vzz_1e21_V_per_m2": 2.81, "asymmetry": 0.07}, "C7": {"Vzz_1e21_V_per_m2": 3.1, "asymmetry": 0.21}, "C8": {"Vzz_1e21_V_per_m2": 3.78, "asymmetry": 0.06}, "O1": {"Vzz_1e21_V_per_m2": 22.0, "asymmetry": 0.37, "isotope": "17O", "quadrupole_coupling_size_MHz": 13.6, "highest_NQR_line_MHz": 3.98}, "O2": {"Vzz_1e21_V_per_m2": 21.0, "asymmetry": 0.91, "isotope": "17O", "quadrupole_coupling_size_MHz": 13.0, "highest_NQR_line_MHz": 3.48}, "O3": {"Vzz_1e21_V_per_m2": -20.9, "asymmetry": 1.0, "isotope": "17O", "quadrupole_coupling_size_MHz": 12.9, "highest_NQR_line_MHz": 3.42}, "N1": {"Vzz_1e21_V_per_m2": 7.99, "asymmetry": 0.62, "isotope": "14N", "quadrupole_coupling_size_MHz": 3.95, "highest_NQR_line_MHz": 3.57}, "N2": {"Vzz_1e21_V_per_m2": -6.32, "asymmetry": 0.22, "isotope": "14N", "quadrupole_coupling_size_MHz": 3.12, "highest_NQR_line_MHz": 2.51}, "N3": {"Vzz_1e21_V_per_m2": -5.42, "asymmetry": 0.1, "isotope": "14N", "quadrupole_coupling_size_MHz": 2.68, "highest_NQR_line_MHz": 2.07}, "N4": {"Vzz_1e21_V_per_m2": -7.41, "asymmetry": 0.32, "isotope": "14N", "quadrupole_coupling_size_MHz": 3.66, "highest_NQR_line_MHz": 3.04}, "N5": {"Vzz_1e21_V_per_m2": 0.89, "asymmetry": 0.26, "isotope": "14N", "quadrupole_coupling_size_MHz": 0.441, "highest_NQR_line_MHz": 0.36}, "H1": {"Vzz_1e21_V_per_m2": 2.75, "asymmetry": 0.06, "isotope": "2H", "quadrupole_coupling_size_MHz": 0.19, "highest_NQR_line_MHz": 0.145}, "H2": {"Vzz_1e21_V_per_m2": 2.77, "asymmetry": 0.04, "isotope": "2H", "quadrupole_coupling_size_MHz": 0.191, "highest_NQR_line_MHz": 0.145}, "H3": {"Vzz_1e21_V_per_m2": 2.76, "asymmetry": 0.06, "isotope": "2H", "quadrupole_coupling_size_MHz": 0.191, "highest_NQR_line_MHz": 0.146}, "H4": {"Vzz_1e21_V_per_m2": 2.76, "asymmetry": 0.07, "isotope": "2H", "quadrupole_coupling_size_MHz": 0.191, "highest_NQR_line_MHz": 0.147}, "H5": {"Vzz_1e21_V_per_m2": 2.76, "asymmetry": 0.07, "isotope": "2H", "quadrupole_coupling_size_MHz": 0.19, "highest_NQR_line_MHz": 0.146}, "H6": {"Vzz_1e21_V_per_m2": 3.36, "asymmetry": 0.18, "isotope": "2H", "quadrupole_coupling_size_MHz": 0.232, "highest_NQR_line_MHz": 0.185}, "H7": {"Vzz_1e21_V_per_m2": 2.92, "asymmetry": 0.05, "isotope": "2H", "quadrupole_coupling_size_MHz": 0.202, "highest_NQR_line_MHz": 0.154}, "H8": {"Vzz_1e21_V_per_m2": 2.78, "asymmetry": 0.07, "isotope": "2H", "quadrupole_coupling_size_MHz": 0.192, "highest_NQR_line_MHz": 0.147}, "H9": {"Vzz_1e21_V_per_m2": 2.85, "asymmetry": 0.04, "isotope": "2H", "quadrupole_coupling_size_MHz": 0.197, "highest_NQR_line_MHz": 0.15}, "S": {"Vzz_1e21_V_per_m2": 18.5, "asymmetry": 0.15, "isotope": "33S", "quadrupole_coupling_size_MHz": 31.0, "highest_NQR_line_MHz": 15.5}}}, "structure": {"cell": {"a": 7.417, "b": 8.26, "c": 9.583, "alpha": 74.9, "beta": 88.97, "gamma": 73.07}, "sites": [["Cu", "2i", 0.0151, 0.1577, 0.0734], ["C", "2i", 0.1549, 0.1851, 0.7779], ["C", "2i", 0.1834, 0.513, 0.0966], ["C", "2i", 0.1962, 0.2845, 0.5189], ["C", "2i", 0.2384, 0.6844, 0.7179], ["C", "2i", 0.2542, 0.5159, 0.9554], ["C", "2i", 0.3857, 0.5553, 0.6835], ["C", "2i", 0.3991, 0.3793, 0.9275], ["C", "2i", 0.466, 0.4001, 0.7898], ["O", "2i", 0.1174, 1.0011, 0.2685], ["O", "2i", 0.3611, 0.1028, 0.2452], ["O", "2i", 0.3457, 0.8967, 0.4348], ["N", "2i", 0.0181, 0.3347, 0.7663], ["N", "2i", 0.0566, 0.6548, 0.1076], ["N", "2i", 0.1739, 0.6649, 0.8498], ["N", "2i", 0.2458, 0.1607, 0.6606], ["N", "2i", 0.2788, 0.0006, 0.3173], ["H", "2i", 0.0615, 0.2845, 0.4743], ["H", "2i", 0.1717, 0.8072, 0.6383], ["H", "2i", 0.1819, 0.4176, 0.525], ["H", "2i", 0.2336, 0.399, 0.1884], ["H", "2i", 0.3081, 0.2452, 0.4488], ["H", "2i", 0.3582, 0.052, 0.6724], ["H", "2i", 0.4343, 0.5799, 0.5751], ["H", "2i", 0.4582, 0.2609, 1.0136], ["H", "2i", 0.4184, 0.7027, 0.2339], ["S", "2i", 0.2281, 0.0177, 0.9394]], "relaxed_in": "r²SCAN+rVV10", "starting_structure": "a measured one from the Crystallography Open Database"}, "ground_state": {"method": "r²SCAN+rVV10", "program": "dft", "energy_above_hull_meV_per_atom": 383, "magnetic_order": "ferromagnetic", "kind_of_order_is_decided_in_this_method": false}, "notes_on_the_results": {"notes": ["By Löwdin's projections, Cu's d orbitals hold 9.39 electrons, and dxy + dx²−y² − (dxz + dyz)/2 − dz² is −0.47, with z along the axis of Vzz. These counts move charge from anions to cations, so they compare only between sites with like neighbours, and to about 0.03 electron. A positive imbalance makes Vzz more positive, but uneven p orbitals, which aren't counted, often outweigh it.", "Where the asymmetry is near 1, Vzz's sign and axis say little.", "The remaining notes are on the crystal's structure and ground state.", "Its volume ends 7% smaller than in the measured structure from which it began. The calculation leaves out thermal and zero-point expansion.", "The magnetic order is undecided, since the lowest states are too close to rank with confidence.", "The gap depends on the order: in r²SCAN+rVV10 and on the same k-points, another state, with opposed spins and no net moment, has a gap that is 0.08 eV wider."]}, "run_times": {"this_property": ["r²SCAN+rVV10 single point with electric field gradients (54 atoms, 72 k-points, spin-polarised): 88 s on 16 vCPUs (AMD EPYC).", "r²SCAN+rVV10 single point (54 atoms, 72 k-points, spin-polarised): 93 s on 16 vCPUs (AMD EPYC).", "Together these used 48 vCPU-minutes."]}}